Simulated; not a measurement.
{"material": "amorphous Si₂₈Se₇₂", "family": "selector and phase-change alloys", "design": {"base": "Se", "second": "Si", "second_percent": 28, "third": null, "third_percent": 0, "fourth": null, "fourth_percent": 0}, "nominal_atomic_percent": {"Se": 72.0, "Si": 28.0}, "method": "One cell of this glass, which learned potentials quenched from the melt and DFT then relaxed. One cell's values scatter about the glass's. The melts were cooled under a load, which was chosen to bring six trial glasses near their measured densities. So fast a quench leaves more disorder than a real glass has, and the composition may really crystallise or unmix. VASP then calculated the cells in r²SCAN+rVV10 at one k-point, without spin. A cell counts as relaxed if no force is over 0.15 eV/Å. A learned potential proposes how the ions follow a strain or a field, and directions in which it slides are pinned. That can leave one cell's modulus a fifth too high. The moduli are Voigt's averages, an upper bound. Neighbours are counted within 0.4 Å of the sum of their covalent radii but not across four-membered rings, and their means are over the atoms. The mean bond length averages each kind of bond's median. The formation energy is from the elements' crystals and molecules, whose runs had their own cutoff and k-meshes, with no correction. The electrons' responses are plain r²SCAN's. The spectrum is of independent electrons on a finer mesh, with the empty bands raised by HSE06's shift. Tauc's line is fitted where α is 100,000 to 400,000 per cm. The index is at 1550 nm, from that spectrum alone. The index leaves out the defects' absorption, below the Tauc gap or under 0.25 eV in r²SCAN. A nearly gapless cell's index can be a fifth from the others'.", "check_against_measurements": {"summary": "Against measurements on chalcogenide films and glasses, this method's mean error, and its root-mean-square error in a change, were: density 3% low and 4% (32 cases, and 1 with no value); Young's modulus 14% low and 20% (32 cases); index 7% high and 11% (18 cases); dielectric constant κ 4% high and 24% (8 cases, and 2 with no value); Tauc gap 22% low and 29% (27 cases). Over amorphous materials of all sorts, they were 1% high and 2% for 50 bond lengths, and 1% high and 13% for 53 coordination numbers. Between like materials the Tauc gap did no better than predicting no change. There were too few cases to judge dielectric constant κ. No formation energy or thermal conductivity was compared.", "properties": {"density": {"bar": "met", "least_change_taken_as_resolved": "10%"}, "Young's modulus": {"bar": "missed, with an error in a change of 20%, against a bar of 13% and 44% for predicting no change", "least_change_taken_as_resolved": "22%"}, "refractive index": {"bar": "missed, with an error in a change of 11%, against a bar of 3.5% and 22% for predicting no change", "least_change_taken_as_resolved": "13%"}, "mean bond length": {"bar": "missed, with an error in a change of 2.7% among films, against a bar of 2% and 22% for predicting no change", "least_change_taken_as_resolved": "4%"}, "mean coordination number": {"bar": "missed, with an error in a change of 13% (15% among films), against a bar of 10% and 69% for predicting no change", "least_change_taken_as_resolved": "17%"}}, "failed": {"Tauc gap, between like materials": "an error in a change of 29%, against a bar of 9% and 24% for predicting no change"}}, "atoms_in_the_cell": {"Se": 72, "Si": 28}, "density_g_per_cm3": 3.505, "youngs_modulus_gpa": 13.713, "mean_coordination": 2.56, "mean_bond_length_angstrom": 2.299, "formation_energy_ev_per_atom": -0.337, "static_dielectric_constant": 6.048, "refractive_index": 2.163, "tauc_gap_ev": 2.299, "bulk_modulus_gpa": 10.758, "shear_modulus_gpa": 5.325, "electronic_dielectric_constant": 4.807, "hse06_gap_between_levels_at_gamma_ev": 2.322, "failures": [], "structure_from_the_learned_potential": {"cubic_cell_side_angstrom": 14.585, "positions_angstrom": {"Se": [[8.27, 4.473, 12.393], [6.563, 0.076, 8.173], [2.854, 12.299, 11.387], [11.613, 6.438, 8.671], [5.753, 7.927, 2.917], [12.543, 4.36, 5.578], [5.324, 3.276, 13.873], [11.217, 8.43, 1.212], [2.477, 8.258, 4.976], [8.849, 14.269, 3.604], [0.586, 0.767, 12.141], [14.196, 11.374, 10.567], [10.873, 12.844, 0.096], [11.209, 9.687, 11.922], [5.675, 9.466, 6.487], [6.189, 10.195, 0.02], [5.414, 1.058, 2.469], [1.404, 14.229, 8.638], [13.613, 8.776, 8.018], [13.385, 6.146, 2.633], [3.771, 1.553, 10.873], [1.086, 13.073, 0.439], [10.704, 10.534, 9.731], [8.966, 11.713, 6.294], [9.19, 10.039, 12.938], [11.849, 1.384, 8.009], [6.379, 11.635, 3.267], [4.223, 14.234, 13.773], [0.334, 4.536, 13.584], [10.11, 9.642, 6.26], [14.493, 9.761, 2.648], [3.796, 1.086, 6.363], [6.045, 0.477, 5.931], [2.417, 7.021, 1.623], [9.072, 3.129, 4.89], [13.385, 1.067, 0.883], [9.073, 12.389, 13.32], [2.381, 5.599, 13.018], [8.55, 10.833, 2.646], [1.209, 4.485, 3.8], [13.795, 3.667, 10.069], [5.683, 10.095, 11.122], [0.048, 7.011, 10.636], [3.453, 3.744, 4.04], [2.218, 2.299, 0.726], [3.179, 10.803, 2.245], [6.848, 4.586, 2.216], [2.462, 10.696, 8.035], [5.103, 12.826, 8.491], [10.688, 1.998, 11.977], [0.834, 5.892, 7.342], [1.839, 0.322, 3.556], [7.307, 7.278, 9.162], [11.792, 11.766, 3.725], [3.812, 7.394, 9.199], [7.253, 0.831, 11.68], [13.662, 9.065, 5.627], [5.47, 6.939, 12.621], [0.468, 2.176, 6.7], [10.553, 4.362, 1.308], [12.431, 13.068, 12.859], [8.489, 1.586, 0.495], [9.512, 6.523, 3.847], [12.292, 0.88, 4.34], [9.825, 0.533, 7.101], [10.258, 4.543, 9.16], [2.67, 9.46, 13.204], [5.329, 6.031, 6.006], [14.192, 8.146, 13.876], [2.496, 12.01, 6.053], [12.715, 12.296, 7.199], [11.67, 5.687, 12.584]], "Si": [[14.109, 14.22, 13.827], [12.074, 10.682, 5.715], [9.582, 12.163, 4.15], [4.778, 8.008, 4.977], [3.263, 13.703, 7.385], [3.271, 1.907, 2.693], [12.803, 10.772, 8.866], [5.553, 7.53, 7.71], [12.859, 2.165, 6.131], [9.017, 4.448, 2.984], [10.095, 1.085, 4.89], [1.502, 12.16, 9.557], [11.132, 6.375, 2.254], [8.593, 2.267, 12.847], [0.218, 4.282, 5.857], [2.046, 8.911, 2.832], [5.229, 1.337, 12.618], [5.298, 10.012, 2.124], [13.794, 5.671, 8.972], [13.75, 5.22, 11.754], [13.463, 8.081, 1.448], [10.349, 4.229, 11.438], [0.96, 0.538, 1.464], [5.592, 7.895, 10.535], [4.923, 9.126, 13.043], [1.819, 7.552, 14.085], [6.526, 2.596, 1.113], [2.719, 14.471, 12.046]]}}, "structure_relaxed_by_dft": {"cubic_cell_side_angstrom": 14.528, "positions_angstrom": {"Se": [[8.236, 4.463, 12.41], [6.62, 0.104, 7.965], [2.878, 12.269, 11.338], [11.53, 6.445, 8.659], [5.785, 7.962, 2.819], [12.495, 4.333, 5.613], [5.301, 3.288, 13.874], [11.133, 8.347, 1.192], [2.523, 8.217, 4.921], [8.758, 14.278, 3.748], [0.53, 0.733, 12.093], [14.134, 11.366, 10.515], [10.704, 12.803, 0.071], [11.09, 9.448, 11.676], [5.711, 9.424, 6.422], [6.138, 10.243, 14.479], [5.349, 0.987, 2.445], [1.429, 14.16, 8.591], [13.529, 8.794, 7.966], [13.336, 6.095, 2.63], [3.733, 1.593, 10.866], [1.04, 12.988, 0.418], [10.633, 10.672, 9.673], [8.899, 11.593, 6.235], [9.126, 9.883, 12.815], [11.932, 1.341, 8.087], [6.323, 11.692, 3.192], [4.151, 14.184, 13.759], [0.37, 4.515, 13.525], [10.065, 9.537, 6.128], [14.415, 9.726, 2.633], [3.758, 1.087, 6.302], [6.004, 0.478, 5.756], [2.414, 6.992, 1.585], [9.096, 3.144, 5.048], [13.255, 0.996, 0.927], [8.992, 12.228, 13.16], [2.406, 5.561, 12.936], [8.491, 10.941, 2.508], [1.236, 4.515, 3.804], [13.789, 3.71, 10.018], [5.627, 10.058, 10.984], [0.026, 7.069, 10.62], [3.459, 3.724, 4.029], [2.136, 2.288, 0.774], [3.13, 10.787, 2.187], [6.806, 4.515, 2.341], [2.543, 10.625, 8.027], [5.167, 12.82, 8.441], [10.637, 1.963, 11.978], [0.844, 5.94, 7.304], [1.808, 0.251, 3.569], [7.374, 7.282, 9.086], [11.724, 11.736, 3.646], [3.879, 7.246, 9.11], [7.199, 0.833, 11.683], [13.659, 9.083, 5.577], [5.489, 6.931, 12.557], [0.542, 2.187, 6.689], [10.496, 4.272, 1.391], [12.298, 13.01, 12.793], [8.439, 1.542, 0.559], [9.478, 6.485, 3.899], [12.222, 0.844, 4.427], [9.82, 0.558, 7.292], [10.251, 4.496, 9.151], [2.643, 9.437, 13.102], [5.4, 5.993, 5.893], [14.12, 8.099, 13.817], [2.566, 11.904, 6.028], [12.591, 12.299, 7.116], [11.633, 5.629, 12.601]], "Si": [[13.98, 14.128, 13.776], [12.003, 10.643, 5.645], [9.52, 12.144, 4.121], [4.826, 7.983, 4.889], [3.303, 13.634, 7.331], [3.221, 1.865, 2.715], [12.728, 10.8, 8.802], [5.617, 7.472, 7.623], [12.853, 2.143, 6.191], [8.985, 4.385, 3.09], [10.055, 1.068, 5.068], [1.518, 12.094, 9.508], [11.076, 6.312, 2.282], [8.548, 2.251, 12.861], [0.234, 4.297, 5.863], [2.035, 8.879, 2.791], [5.174, 1.344, 12.617], [5.265, 10.044, 2.059], [13.733, 5.726, 8.935], [13.713, 5.241, 11.723], [13.381, 8.028, 1.447], [10.308, 4.199, 11.428], [0.905, 0.495, 1.485], [5.625, 7.838, 10.449], [4.897, 9.121, 12.931], [1.815, 7.523, 13.994], [6.481, 2.566, 1.17], [2.676, 14.428, 12.012]]}}, "run_times": ["melt and quench on a learned NEP in LAMMPS, and an anneal on PET-MAD-S 1.6, 6 runs (100 atoms): 852 to 1,388 s each on 4 vCPUs (AMD EPYC).", "r²SCAN+rVV10 relaxation in VASP, 6 runs (100 atoms): 338 to 1,317 s each on 16 vCPUs (AMD EPYC, Intel Xeon).", "r²SCAN response to a field in VASP, 4 runs (100 atoms): 1,826 to 3,487 s each on 16 vCPUs (AMD EPYC).", "r²SCAN+rVV10 force constants in VASP, 4 runs (100 atoms): 568 to 678 s each on 16 vCPUs (AMD EPYC).", "r²SCAN+rVV10 elastic constants in VASP, 6 runs (100 atoms): 761 to 1,669 s each on 16 vCPUs (AMD EPYC).", "HSE06 levels in VASP, 4 runs (100 atoms): 177 to 653 s each on 16 vCPUs (AMD EPYC).", "r²SCAN optical spectrum in VASP, 4 runs (100 atoms): 422 to 841 s each on 16 vCPUs (AMD EPYC, Intel Xeon)."]}